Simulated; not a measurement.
{"formula": "BaScSe2F", "space_group": "P4/mmm", "property": "refractive index and optical absorption", "method": {"name": "r²SCAN by independent particles, moved to HSE06's gap, without excitons, local fields, phonons or spin–orbit coupling", "program": "dft", "known_error": "In our tests on 54 crystals with direct gaps over 1.2 eV, it missed the refractive index measured below the gap by 3% on average, while Abbe numbers were about a quarter too high, and absorption near the edge was often only half the measured."}, "notes": ["The onsets share the error of HSE06's gap. In our tests on 150 semiconductors to which it gave 1 to 4 eV, HSE06 missed the measured gap by 0.3 eV on average, and was up to about 1 eV too narrow in ionic ones.", "The remaining notes are on the crystal's structure and ground state.", "The gap in r²SCAN is typically 20 to 30% too narrow, by our tests."], "structure": {"cell": {"a": 5.359, "c": 4.164}, "sites": [["Ba", "1a", 0, 0, 0], ["Sc", "1d", 0.5, 0.5, 0.5], ["Se", "2e", 0, 0.5, 0.5], ["F", "1c", 0.5, 0.5, 0]], "relaxed_in": "r²SCAN", "starting_structure": "a calculated one from the Alexandria database"}, "values": {"refractive_index_at_long_wavelengths": 2.41, "electronic_permittivity": 5.82, "refractive_index_at_589_nm": 2.7, "refractive_index_at_589_nm_by_polarisation": {"across c": 2.92, "along c": 2.19}, "birefringence_at_long_wavelengths": 0.439, "birefringence_at_589_nm": 0.722, "abbe_number": null, "onset_of_direct_absorption_at_1_per_μm_eV": 2.23, "onset_above_band_gap_eV": 0.42, "onset_of_direct_absorption_at_10_per_μm_eV": 2.82, "direct_absorption_at_589_nm_per_μm": 0, "efficiency_of_an_ideal_solar_cell_0.5_μm_thick_by_direct_absorption_percent": 13.8}, "ground_state": {"method": "r²SCAN", "program": "dft", "energy_above_hull_meV_per_atom": 4, "magnetic_order": "none"}, "notes_on_the_results": {"notes": ["Every transition is moved up by 0.55 eV, which makes the least direct gap 2.09 eV, as in HSE06. The band gap in HSE06 is 1.81 eV, and without phonons nothing is absorbed between the two.", "The transition across r²SCAN's least direct gap, at Γ, is forbidden or nearly so: its Kane energy 2|p|²/m is under 0.01 eV. The first transition at that point whose mean Kane energy is 1 eV or more lies 0.13 eV higher.", "Some polarisation reaches 1 per μm at 2.22 eV, and at 3.36 eV all of them do, a spread of 1.13 eV. By axis, it is first reached at 2.22 eV across c and 3.36 eV along c.", "Up to 9 eV, the mean ε₂, smoothed, has peaks of 5.6 at 3.9 eV and 8.0 at 6.5 eV.", "The mean index rises by 0.2302 from 656 to 486 nm, for an Abbe number of 7.4, which doesn't count, since the crystal absorbs at or near those wavelengths.", "Sunlight (AM1.5G) offers 19.4 mA/cm² above the band gap of 1.81 eV, of which a film 500 nm thick on a mirror, with no reflection at its front, absorbs 10.1 by direct transitions. With only the radiative loss of a perfect absorber with that gap, a film's efficiency would be 13.8%."]}, "run_times": {"this_property": ["HSE06 single point with band energies (5 atoms, 175 k-points, bands at 3 k-points): 24 s on 16 vCPUs (AMD EPYC).", "r²SCAN single point with independent-particle optics, 2 runs (5 atoms, 128 k-points): 8 s (1 k-point for the optics, 20 empty bands) and 63 s (33 empty bands) on 4 vCPUs (AMD EPYC).", "Together these used 11 vCPU-minutes."]}}